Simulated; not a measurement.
{"formula": "C6H17Cl3GeO2P2", "space_group": "P-1", "property": "band gap", "method": {"name": "HSE06, without phonons or spin–orbit coupling, but for the values that name the coupling", "program": "dft", "known_error": "In our tests on crystals of molecules or rare-gas atoms, HSE06's gap was 2 to 4.6 eV narrower than our G₀W₀'s and 3.8 narrower than one measured band gap, though 0.3 above one edge of absorption."}, "notes": ["If this is a halide perovskite, its gap with the coupling is far too narrow: in our tests by 0.5 eV with germanium, and in static cubic cells by 1.1 to 2.1 with tin and 1.5 with lead.", "Coordinates of k are in the reciprocal axes of the conventional cell."], "structure": {"cell": {"a": 8.88, "b": 9.217, "c": 11.095, "alpha": 66.74, "beta": 89.23, "gamma": 60.64}, "sites": [["Ge", "2i", 0.1757, 0.4198, 0.0901], ["H", "2i", -0.0242, 0.9535, 0.6633], ["H", "2i", 0.0167, 0.122, 0.5455], ["H", "2i", 0.065, 0.8346, 0.9483], ["H", "2i", 0.0768, 0.4198, 0.6204], ["H", "2i", 0.168, 0.6702, 0.3308], ["H", "2i", 0.1642, 0.2878, 0.5289], ["H", "2i", 0.1828, 0.9107, 1.0105], ["H", "2i", 0.1969, 0.8897, 0.6471], ["H", "2i", 0.2809, 0.1459, 0.8353], ["H", "2i", 0.2901, 0.7571, 0.9367], ["H", "2i", 0.3136, 0.4733, 0.7539], ["H", "2i", 0.3796, 0.006, 0.7516], ["H", "2i", 0.3613, 0.7661, 0.4655], ["H", "2i", 0.4, 0.9395, 0.3538], ["H", "2i", 0.4923, 0.2377, 0.8155], ["H", "2i", 0.4961, 0.1836, 0.4704], ["H", "2i", 0.4777, 0.5789, 0.2892], ["C", "2i", 0.068, 1.0019, 0.644], ["C", "2i", 0.164, 0.8739, 0.9323], ["C", "2i", 0.1956, 0.3028, 0.6168], ["C", "2i", 0.2574, 0.1266, 0.7477], ["C", "2i", 0.4281, 0.3757, 0.7303], ["C", "2i", 0.4593, 0.8063, 0.4436], ["P", "2i", 0.0928, 0.0653, 0.7715], ["P", "2i", 0.3558, 0.3721, 0.5825], ["O", "2i", 0.0866, 0.7689, 0.2341], ["O", "2i", 0.2734, 0.562, 0.4632], ["Cl", "2i", 0.0802, 0.3259, 0.2859], ["Cl", "2i", 0.2833, 0.1454, 0.0716], ["Cl", "2i", 0.4436, 0.3506, 0.1939]], "relaxed_in": "r²SCAN+rVV10", "starting_structure": "a measured one from the Crystallography Open Database"}, "values": {"band_gap_eV": 4.64, "gap_type": "indirect, but nearly direct", "valence_top_at": "zone-boundary point k = (0, 0.5, 0.5)", "conduction_bottom_at": "Γ", "least_direct_gap_eV": 4.67, "least_direct_gap_at": "Γ", "band_gap_with_spin_orbit_eV": 4.64}, "ground_state": {"method": "r²SCAN+rVV10", "program": "dft", "energy_above_hull_meV_per_atom": 10, "band_gap_eV": 4.05, "magnetic_order": "none"}, "notes_on_the_results": {"notes": ["Spin–orbit coupling doesn't change the gap in r²SCAN on this structure, and so is taken not to change HSE06's."]}, "run_times": {"this_property": ["HSE06 single point with band energies (62 atoms, 12 k-points, bands at 6 k-points): 59 s on 32 vCPUs (Intel Xeon).", "r²SCAN single point, 2 runs (62 atoms): 10 s (18 k-points) and 26 s (60 k-points) on 16 vCPUs (Intel Xeon).", "r²SCAN single point with band energies, 2 runs (62 atoms, 18 k-points): 24 s (bands at 29 k-points) and 52 s (bands at 68 k-points) on 16 vCPUs (Intel Xeon).", "r²SCAN+SOC single point with band energies (62 atoms, 18 k-points, with a search for the band edges over many further k-points): 41 s on 16 vCPUs (Intel Xeon).", "Together these used 72 vCPU-minutes.", "Of these, the runs added for a study of the band edges with spin–orbit coupling (methods run: r²SCAN, r²SCAN+SOC) used 41 vCPU-minutes.", "A calculation may also rest on runs that weren't added for it."]}}